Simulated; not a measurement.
{"formula": "LaAg2PuO2Te2", "space_group": "P4mm", "property": "altermagnetism and spin splitting", "method": {"name": "r²SCAN", "program": "dft", "known_error": "Its classing of a given order agreed with a second analysis for all 137 antiferromagnets in our tests, so it is as sure as the calculated order and structure."}, "notes": ["These values belong to the calculated collinear order, which may well not be the real one, and another order would have others.", "The values leave out spin–orbit coupling.", "The remaining notes are on the crystal's structure and ground state.", "A partly filled 5f shell has several states in r²SCAN, and a calculation can end in one that is up to 0.1 eV per atom above the lowest, with another gap and another ranking of the magnetic orders.", "The moments on plutonium are the spins alone, without the orbital moment, which opposes the spin and is usually as large or larger. The real moments on plutonium, and their order, may be quite different, or they may vanish. With five 5f electrons plutonium's real moment is about 1 μB at most, and with six it is zero, so a larger spin here doesn't mean a larger real moment.", "r²SCAN puts the filled 5f levels of plutonium too high and the empty ones too low, so the real gap may be much wider than r²SCAN's.", "r²SCAN can choose the wrong magnetic order, or give one to a crystal that really has none."], "caution": "The crystal's structure or ground state is in some doubt; see the notes after the results.", "values": {"is_altermagnet": false, "largest_spin_moment_within_a_sphere_μB": 4.38}, "structure": {"cell": {"a": 4.178, "c": 10.01}, "sites": [["Ag", "2c", 0.5, 0, 0], ["La", "1a", 0, 0, 0.3875], ["Pu", "1b", 0.5, 0.5, 0.6194], ["O", "2c", 0.5, 0, 0.5077], ["Te", "1a", 0, 0, 0.7997], ["Te", "1b", 0.5, 0.5, 0.2023]], "relaxed_in": "r²SCAN", "starting_structure": "a calculated one from the Open Quantum Materials Database"}, "ground_state": {"method": "r²SCAN", "program": "dft", "energy_above_hull_meV_per_atom": 10, "magnetic_order": "antiferromagnetic"}, "notes_on_the_results": {"notes": ["In the calculated order, spins are opposed in 3/4 of the Pu–Pu pairs at 4.18 Å and in half at 5.91 Å. The real crystal's pattern can be another.", "It isn't an altermagnet, since a translation takes one spin's atoms to the other's, which makes the two spins' bands the same at every k-point. None of the orders that were searched is one.", "The remaining notes are on the crystal's structure and ground state.", "In its magnetic order, a distortion shifts atoms by up to 0.03 Å, which is averaged out in the structure that is given.", "The ground state's band edges weren't searched for again with spin–orbit coupling, so its gap with that may be too wide."]}}